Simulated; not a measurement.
{"formula": "Sc3TiCo8", "space_group": "R3m", "property": "magnetic ground state among collinear orders", "method": {"name": "r²SCAN", "program": "dft", "known_error": "On metals of V to Ni other than oxides and halides in our tests, it told rightly whether a magnet has a net moment or is an antiferromagnet in 82 of 96, made strong magnets' net moments 14% too large on average, and gave moments to 13 of 22 that have no magnetic order. Its competing phases and elements may have used any of our builds. Put on one zero, their energies agreed within 0.13 meV per atom in nine of ten, but about one magnetic run in fifty ended in another state."}, "notes": ["The moments are spins alone, and a site's is that within a sphere whose radius is about 0.4 of its atom's shortest bond.", "A label such as Sc1 counts that element's sites, in the structure's order.", "Moments that are too large can reverse the polarisation's sign, as they do in iron.", "r²SCAN puts the magnetic metals Cr, Fe and Co too low in energy beside many of their compounds, so one that has been made can seem unstable, most of all where that element is among its competing phases.", "In our tests r²SCAN made most magnetic metals' net moments too large, a few by over half. A weak moment can be several times too large, and even a large one may not be real."], "caution": "Some of these results are doubtful; see the notes after them.", "structure": {"cell": {"a": 4.84, "c": 23.693}, "sites": [["Sc", "3a", 0, 0, 0], ["Sc", "3a", 0, 0, 0.1259], ["Sc", "3a", 0, 0, 0.5017], ["Ti", "3a", 0, 0, 0.6258], ["Co", "3a", 0, 0, 0.3133], ["Co", "3a", 0, 0, 0.8131], ["Co", "9b", 0.1656, 0.8344, 0.8979], ["Co", "9b", 0.1676, 0.8324, 0.3953]], "relaxed_in": "r²SCAN", "starting_structure": "a calculated one from the Alexandria database"}, "values": {"magnetic_order": "ferrimagnetic", "kind_of_order_is_decided_in_this_method": true, "net_moment_μB_per_formula_unit": 7.92, "magnetisation_T": 0.58, "site_moments_μB": {"Sc1": -0.39, "Sc2": -0.41, "Sc3": -0.4, "Ti": -0.94, "Co1": 1.54, "Co2": 1.5, "Co3": 1.52, "Co4": 1.51}, "spin_polarisation_at_fermi_level_percent": -45, "list_of_orders": [{"order": "the ground state's order (spins opposed in none of the Co1–Co4 pairs at 2.40 Å, none of the Co1–Co3 pairs at 2.40 Å, none of the Co2–Co4 pairs at 2.44 Å, none of the Co2–Co3 pairs at 2.44 Å and all of the Co4–Ti pairs at 2.80 Å)", "energy_meV_per_magnetic_atom": 0}, {"order": "spins opposed in none of the Co1–Co4 pairs at 2.40 Å, all of the Co1–Co3 pairs at 2.40 Å, none of the Co2–Co4 pairs at 2.44 Å and none of the Co2–Co3 pairs at 2.44 Å (no moment on Ti)", "energy_meV_per_magnetic_atom": 37}, {"order": "spins opposed in none of the Co1–Co4 pairs at 2.40 Å, none of the Co1–Co3 pairs at 2.40 Å, all of the Co2–Co4 pairs at 2.44 Å, none of the Co2–Co3 pairs at 2.44 Å and all of the Co4–Ti pairs at 2.80 Å", "energy_meV_per_magnetic_atom": 40}, {"order": "spins opposed in all of the Co1–Co4 pairs at 2.40 Å, none of the Co1–Co3 pairs at 2.40 Å, none of the Co2–Co4 pairs at 2.44 Å, none of the Co2–Co3 pairs at 2.44 Å and none of the Co4–Ti pairs at 2.80 Å (0.4 μB on Ti)", "energy_meV_per_magnetic_atom": 42}]}, "ground_state": {"method": "r²SCAN", "program": "dft", "energy_above_hull_meV_per_atom": 21}, "notes_on_the_results": {"notes": ["By their coarse meshes of k-points, the list's energies can be several meV off.", "The polarisation is averaged over about 0.1 eV, and is negative since it favours the minority spin.", "Spins are parallel out to 2.44 Å, and opposed in all of the Co4–Ti pairs at 2.80 Å and in all of the Co3–Ti pairs at 2.82 Å.", "This is the lowest state found from 73 collinear starts. The list's distances and energies, per Ti or Co atom, are from rougher runs with fewer k-points, on the structure relaxed from parallel spins. Some spins of a parallel start turned over by themselves, so there is no relaxed parallel state to compare with. The list leaves out further states, from +40 up."]}}